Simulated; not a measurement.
{"formula": "KNaFeSi4O10", "space_group": "P-1", "property": "surface energy and band edges", "of": {"face": "(0 1 0)", "termination": "O (out of 3 O), with Si at 1.58 Å, 2 O (out of 3 O) at 2.04 Å and KO2 at 2.34 Å beneath it as cut"}, "method": {"name": "r²SCAN+U (U = 2.5 eV on Fe) on a slab", "program": "dft", "known_error": "Magnets with a gap are untested, and on ten faces of other crystals ionisation energies were on average 0.8 eV too low in r²SCAN and 0.4 eV off in HSE06, and up to 1.7 and 1.1 too low. No slab in those tests had a U."}, "notes": ["The slab was started in the crystal's magnetic order, and no other was tried at the face.", "The moments are sizes, for each element's outermost atoms, however deep those lie. Each is within a sphere whose radius is about 0.4 of its atom's shortest bond, so a change in that bond at the face changes the value by that alone.", "The cut isn't flat, but goes round some atoms.", "The cut breaks 8.8 K–O (2.74 to 3.01 Å), 5.9 Na–O (2.42 to 3.07 Å) and 2.9 Fe–O (2.00 Å) bonds per nm², for the two new faces together.", "The slab is bare and stoichiometric. A learned potential (PET-OMat) chose its cut and starting positions, from which r²SCAN+U relaxed it, with its middle held. A reconstruction may have been missed.", "The remaining notes are on the crystal's structure and ground state.", "In our tests on oxides, the gap in r²SCAN with a U missed measured ones by 0.5 eV on average, and was about as often too wide as too narrow.", "r²SCAN+U can choose the wrong magnetic order, or give one to a crystal that really has none."], "caution": "Some of these results are doubtful; see the notes after them.", "values": {"surface_energy_J_per_m2": 0.58, "ionisation_energy_eV": 4.6, "electron_affinity_eV": 1.95, "gap_at_face_eV": 2.65, "tensile_surface_stress_averaged_over_directions_N_per_m": 0.4, "outer_atoms_move_out_from_slab_middle_A": {"O": -0.03}, "moment_within_spheres_of_topmost_atoms_μB": {"Fe": 3.32}, "their_moment_within_spheres_in_the_crystal_μB": {"Fe": 3.4}}, "structure": {"cell": {"a": 6.99, "b": 8.118, "c": 9.952, "alpha": 104.68, "beta": 101.24, "gamma": 114.37}, "sites": [["K", "2i", 0.1742, 0.3067, 0.0096], ["Na", "2i", 0.2485, 0.7823, 0.4093], ["Fe", "2i", 0.2503, 0.1992, 0.5918], ["Si", "2i", 0.1024, 0.8674, 0.7283], ["Si", "2i", 0.2537, 0.5847, 0.7849], ["Si", "2i", 0.3275, 0.1278, 0.2709], ["Si", "2i", 0.424, 0.8051, 0.1316], ["O", "2i", 0.0853, 0.908, 0.5797], ["O", "2i", 0.0865, 0.6561, 0.7115], ["O", "2i", 0.0946, 0.1296, 0.2079], ["O", "2i", 0.147, 0.355, 0.7173], ["O", "2i", 0.2789, 0.9175, 0.1592], ["O", "2i", 0.2925, 0.648, 0.9618], ["O", "2i", 0.3323, 0.0372, 0.8639], ["O", "2i", 0.3941, 0.1458, 0.4377], ["O", "2i", 0.4371, 0.6981, 0.2427], ["O", "2i", 0.4934, 0.6991, 0.7651]], "relaxed_in": "r²SCAN+U (U = 2.5 eV on Fe)", "starting_structure": "a measured one from the Crystallography Open Database", "slab": {"atoms": 102, "thickness_A": 20.6, "surface_cell": {"a": 6.99, "b": 9.95, "gamma": 78.8}}}, "ground_state": {"method": "r²SCAN+U", "program": "dft", "energy_above_hull_meV_per_atom": 0, "magnetic_order": "ferromagnetic", "kind_of_order_is_decided_in_this_method": false}, "notes_on_the_results": {"notes": ["Those differ slightly, which adds to the error of any difference between the runs, and can by itself fail a check.", "Relaxing moves K atoms by up to 2.7 Å, so the values are of a face that has rearranged, and may no longer end as it was cut.", "A calculation of the band edges in HSE06 failed.", "In the slab's middle, the orbitals that have a U started from the crystal's own filling. Near its faces they went on from a thinner slab's, which had started from that too. The free atoms were slightly shaken. Some or all of the outer Fe ions ended in another filling than the crystal's. The outer ions' other fillings weren't searched, and one may lie lower.", "The remaining notes are on the crystal's structure and ground state.", "The lowest calculated mixture of competing phases rests on the fitted energy of Fe, with which that metal's compounds are usually off by 0.1 eV for each of its atoms, and seldom by over 0.3. Alloys and other metal-rich compounds of Fe are left out in r²SCAN+U, and one of them might lower the mixture.", "The magnetic order is undecided, since the lowest states are too close to rank with confidence."]}, "run_times": {"this_property": ["The learned potential PET-OMat, first guess at the structure, which DFT may not use (34 atoms): 15 s on 4 vCPUs (Intel Xeon).", "The learned potential PET-OMat, screening and relaxations of candidate slabs, 4 runs: from 2.1 min (at most 96 atoms, 1 face) to 14 min (at most 200 atoms, 9 faces) on 16 vCPUs (AMD EPYC), summing to 27 min.", "r²SCAN+U relaxation in a fixed cell (68 atoms, 6 k-points, spin-polarised, cell with vacuum, 10 steps): 27 min on 16 vCPUs (AMD EPYC).", "r²SCAN+U single point, 12 runs (spin-polarised): from 18 s (34 atoms, 3×3×3 k-mesh) to 3.4 min (102 atoms, 9 k-points, cell with vacuum) on 16 vCPUs, summing to 15 min.", "r²SCAN+U relaxation in a fixed cell, 8 runs (spin-polarised): from 91 s (68 atoms, 6 k-points, cell with vacuum, 8 steps) to 10 min (102 atoms, 6 k-points, cell with vacuum, 12 steps) on 16 vCPUs, summing to 34 min.", "r²SCAN+U single point with band energies, 4 runs (spin-polarised): from 20 s (34 atoms, 18 k-points, bands at 1 k-point) to 7.2 min (102 atoms, 9 k-points, bands at 17 k-points, cell with vacuum) on 16 vCPUs (Intel Xeon), summing to 19 min.", "HSE06 single point with band energies (34 atoms, 18 k-points, bands at 1 k-point, spin-polarised): 1.9 min on 16 vCPUs (Intel Xeon).", "HSE06 single point, unfinished, 2 runs (68 atoms, 4 k-points, spin-polarised, cell with vacuum): 5.0 to 6.3 h each on 16 vCPUs (Intel Xeon).", "HSE06 single point (68 atoms, 4 k-points, spin-polarised, cell with vacuum): 1.9 h on 16 vCPUs (Intel Xeon).", "Together these used 243 vCPU-hours.", "These runs were for 3 cuts of its faces together."]}}